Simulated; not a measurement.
{"formula": "Ca2InF7", "space_group": "P2_1/c", "property": "relaxed structure and formation energy", "method": {"name": "r²SCAN", "program": "dft", "known_error": "On oxides and halides in our tests, it missed measured formation enthalpies by 0.07 eV per atom and volumes by 1% on average. Its competing phases and elements may have used any of our builds. Put on one zero, their energies agreed within 0.13 meV per atom in nine of ten, but about one magnetic run in fifty ended in another state."}, "notes": ["A learned potential took the relaxation's first steps, and DFT finished it. No distortion of lower symmetry was looked for, except any that an order of spins or orbitals brings, so the crystal may be unstable against one.", "The hull is built from a list of measured and predicted phases of these elements, in the same method. Most of those were relaxed by a learned potential and then loosely by DFT, which in a few left the potential's cell as it was.", "A label such as Ca1 counts that element's sites, in the structure's order.", "The formation energy is relative to fcc Ca, tetragonal In and F₂ molecules.", "Our list of phases has no other structure of this formula, so none was compared.", "The gap of a halide in r²SCAN is typically 25 to 35% too narrow, by our tests."], "values": {"formation_energy_eV_per_atom": -3.666, "energy_above_hull_meV_per_atom": 3, "cohesive_energy_eV_per_atom": 4.94, "band_gap_eV": 6.14, "gap_is_direct": false, "least_direct_gap_eV": 6.16, "density_g_per_cm3": 4.4, "volume_Å3_per_atom": 12.38, "magnetic_order": "none", "dimensions_of_bonding": 3, "is_polar": false, "nearest_neighbours_Å": {"In–F": 2.07, "Ca–F": 2.35}, "neighbours": {"Ca1 and Ca2": "9 F at 2.35 to 2.59 Å [more F from 3.11 Å]", "In": "7 F at 2.07 to 2.20 Å", "F1, F2, F6 and F7": "1 In at 2.12 to 2.20 Å and 3 Ca at 2.36 to 2.59 Å", "F3, F4 and F5": "1 In at 2.07 to 2.16 Å and 2 Ca at 2.35 to 2.48 Å"}, "shortest_distances_of_other_pairs_Å": {"Ca–In": 3.53, "Ca–Ca": 3.73}, "lowest_mixture_of_other_formulas": [{"formula": "CaF2", "space_group": "Fm-3m", "share_of_atoms": 0.6, "formation_energy_eV_per_atom": -4.245, "structure_is_from": "the Materials Project"}, {"formula": "InF3", "space_group": "R-3c", "share_of_atoms": 0.4, "formation_energy_eV_per_atom": -2.804, "structure_is_from": "the Materials Project"}], "energy_above_that_mixture_meV_per_atom": 3}, "structure": {"cell": {"a": 5.29, "b": 11.753, "c": 7.967, "beta": 90.66}, "sites": [["Ca", "4e", 0.2295, 0.0625, 0.3252], ["Ca", "4e", 0.2292, 0.722, 0.4439], ["In", "4e", 0.2803, 0.1258, 0.7882], ["F", "4e", 0.0017, 0.2419, 0.3096], ["F", "4e", 0.0057, 0.1036, 0.5821], ["F", "4e", 0.1846, 0.5453, 0.2936], ["F", "4e", 0.2085, 0.1461, 0.0443], ["F", "4e", 0.3504, 0.5729, 0.6246], ["F", "4e", 0.5, 0.2224, 0.2952], ["F", "4e", 0.4977, 0.1028, 0.5686]], "relaxed_in": "r²SCAN", "before_relaxation": {"source": "a guess, made by putting other elements into another crystal's structure, and relaxing or resizing it with learned potentials", "space_group": "P2_1/c", "cell": {"a": 5.305, "b": 11.742, "c": 7.951, "beta": 90.55}, "sites": [["Ca", "4e", 0.2288, 0.0632, 0.3248], ["Ca", "4e", 0.2308, 0.7227, 0.4439], ["In", "4e", 0.2808, 0.1253, 0.7883], ["F", "4e", 0.0004, 0.2424, 0.3095], ["F", "4e", 0.0069, 0.1033, 0.582], ["F", "4e", 0.186, 0.546, 0.2927], ["F", "4e", 0.2079, 0.1468, 0.0444], ["F", "4e", 0.3494, 0.5729, 0.6248], ["F", "4e", 0.4984, 0.2224, 0.295], ["F", "4e", 0.4989, 0.1031, 0.5679]]}}, "notes_on_the_results": {"notes": ["Through its 9 F, each Ca shares a face with 1 Ca, edges with 5 Ca and 4 In, and corners with 2 Ca and 1 In. Through its 7 F, In shares edges with 8 Ca, and corners with 2 Ca.", "The relaxed crystal is itself among the listed phases, one built by analogy with a form of Sr₂InF₇.", "No moments survive from a start with parallel spins.", "The band gap is indirect, from a point near k = (0.25, 0, 0.2) to Γ. The least direct gap lies at Γ. Here k is in the reciprocal axes of the conventional cell."]}, "run_times": {"relaxation_and_ground_state": ["The learned potential PET-MAD, first guess at the structure, which DFT may not use (40 atoms): 17 s on 4 vCPUs (AMD EPYC).", "r²SCAN single point, 2 runs (40 atoms): 14 s (24 k-points, spin-polarised) and 19 s (84 k-points) on 16 vCPUs (AMD EPYC).", "r²SCAN relaxation (40 atoms, 24 k-points, 5 steps): 16 s on 16 vCPUs (AMD EPYC).", "r²SCAN single point with band energies, 2 runs (40 atoms, 24 k-points): 14 s (bands at 15 k-points) and 38 s (bands at 79 k-points) on 16 vCPUs (AMD EPYC).", "Together these used 28 vCPU-minutes."]}}